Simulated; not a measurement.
{"formula": "BaTiPdAs2", "space_group": "I-4m2", "property": "orbital make-up of the electronic states", "method": {"name": "r²SCAN, with Löwdin's projections of the states", "program": "our DFT code", "known_error": "In our tests on 61 crystals, our DFT code and VASP agreed within 0.05 eV on a centre and 1 point on a share nine times in ten, but another choice of orbitals often changes a share by 10 to 60% of itself, and typically moves a centre by 0.1 eV, or by 0.3 for an early metal's d and 0.7 for a metal's p."}, "notes": ["Our DFT code projects the states on free atoms' orbitals, made orthogonal by Löwdin's method, and our own script averages over energy, so counts and shares are approximate.", "A shell's centre is the mean energy of the middle 80% of its filled states, over all its element's atoms, and its marks are the means around their 10% and 90% points. Its count includes its share of the bonds, so a formally empty shell has one too.", "Energies are from the valence-band top, and states are counted down to −12 eV, or −17 for Ba 5p, Ti 3d, As 4s and As 4p. A shell may have gaps between its marks, so its centre is a mean and needn't be a level. Weight in a distant band can pull a mark far out, and the centre too.", "The shares of the highest filled and the lowest empty state are means over any states that are degenerate with them. Those within 0.3 eV can differ, since a flatter band nearby can outweigh that state.", "The rest of the states lies in shells that aren't named, such as most elements' outer s, or in no orbital, as between the atoms. Most metals' empty p shells aren't projected on, so their neighbours' counts and shares take in part of that weight.", "The empty d shell of Ba is projected on for the shares, and not for the counts.", "The d shell of Ba is wide enough to take in part of the neighbours' states, so its weight in the filled states can be too high.", "These states are calculated without spin–orbit coupling, which would split Ba 5p."], "caution": "The crystal's structure or ground state is in some doubt; see the notes after the results.", "structure": {"cell": {"a": 4.142, "c": 13.435}, "sites": [["Ba", "2a", 0, 0, 0], ["Ti", "2c", 0, 0.5, 0.25], ["Pd", "2d", 0, 0.5, 0.75], ["As", "4e", 0, 0, 0.3595]], "relaxed_in": "r²SCAN", "starting_structure": "a calculated one from the Alexandria database"}, "values": {"filled_shells": {"Ba 5p": {"electrons_per_atom": 6.0, "centre_eV": -14.28, "lower_mark_eV": -14.6, "upper_mark_eV": -13.7}, "Ti 3d": {"electrons_per_atom": 2.8, "centre_eV": -2.22, "lower_mark_eV": -5.8, "upper_mark_eV": -0.7}, "Pd 4d": {"electrons_per_atom": 9.3, "centre_eV": -3.42, "lower_mark_eV": -4.8, "upper_mark_eV": -1.3}, "As 4s": {"electrons_per_atom": 1.7, "centre_eV": -11.3, "lower_mark_eV": -11.9, "upper_mark_eV": -8.0}, "As 4p": {"electrons_per_atom": 4.2, "centre_eV": -3.27, "lower_mark_eV": -5.0, "upper_mark_eV": -1.1}}, "shares_within_0.3_eV_of_the_valence_band_top_percent": {"As 4p": 32, "Pd 4d": 31, "Ti 3d": 30, "Ba 5d": 5, "the rest": 3}, "shares_within_0.3_eV_of_the_conduction_band_bottom_percent": {"Ti 3d": 71, "Ba 5d": 11, "Pd 4d": 7, "As 4p": 5, "As 4s": 1, "the rest": 5}, "shares_of_the_highest_filled_state_percent": {"Ti 3d": 40, "Pd 4d": 35, "As 4p": 23, "Ba 5d": 1, "the rest": 1}, "shares_of_the_lowest_empty_state_percent": {"Ti 3d": 73, "Ba 5d": 11, "Pd 4d": 10, "the rest": 6}}, "ground_state": {"method": "r²SCAN", "program": "our DFT code", "energy_above_hull_meV_per_atom": 0, "magnetic_order": "none"}, "notes_on_the_results": {"notes": ["The highest energy at which Ba 5p holds most of the states is −13.98 eV, and the next band begins 1.70 eV above that.", "The remaining notes are on the crystal's structure and ground state.", "In r²SCAN, a gap as narrow as this crystal's is often half the real one, or less."]}, "run_times": {"this_property": ["Our DFT code, r²SCAN single point with density of states, 2 runs (5 atoms, 9×9×9 k-mesh, 14×14×14 k-mesh for the density of states): 56 to 70 s each on 4 vCPUs (AMD EPYC).", "Of these, the runs added for the analysis of the shells (methods run: r²SCAN) used 3.7 vCPU-minutes.", "Of these, the runs added for the analysis of the band edges (methods run: r²SCAN) used 4.7 vCPU-minutes.", "A calculation may also rest on runs that weren't added for it."]}}